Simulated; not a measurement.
{"formula": "SrMgB2O5", "space_group": "P2_1/c", "property": "point defect", "of": {"defect": "Tb on Sr's site"}, "method": {"name": "HSE06 supercell at one k-point, with the atoms held where r²SCAN left them after a search in PBEsol, and corrected for its size, with the 4f electrons of Tb held in the core, as many as Tb³⁺ has", "program": "VASP 6.6.1, with our DFT code for the band gap and the permittivities, and pydefect 0.10.1 for the correction", "known_error": "This sort of defect wasn't checked systematically, but donors' levels deeper than 0.1 eV were 0.3 eV from measured ones on average, and anion vacancies' 0.5 eV; any level at which the 4f shell of Tb gains or loses an electron is missing, and so is any charge that needs one."}, "notes": ["Charges from +1 to −1 were calculated, in a supercell of 144 atoms whose images lie 12.4 Å apart. There, at one mean-value k-point, away from Γ, VASP relaxed eleven defect structures with PBEsol, and then, with r²SCAN, the best at each charge that the defect held. A relaxation stops, often at its first step in the second functional, once it is predicted to gain under 4 meV more in the first or 8 meV in the second, and that gain is counted. One that runs out of steps may have up to 50 meV left. The size correction (after Kumagai and Oba) uses a static permittivity of 6.9 to 9.0 by axis.", "The 4f electrons of Tb are held in the core, so any band edge, level or trapping that they would bring is left out.", "This Tb has its usual valence at a charge of +1, so at −1 the last electrons may be trapped on the host's atoms beside it. Only the nearest neighbours are listed, so longer bonds may be left out.", "The remaining notes are on the crystal's structure and ground state.", "The gap in r²SCAN is typically 20 to 30% too narrow, by our tests."], "caution": "Some of these results are doubtful; see the notes after them.", "values": {"host_band_gap_eV": 6.62, "stable_charges": [1, -1], "transition_levels": [{"charges": "+1/-1", "above_valence_band_eV": 5.42, "below_conduction_band_eV": 1.2}]}, "structure": {"cell": {"a": 6.466, "b": 5.333, "c": 12.036, "beta": 102.59}, "sites": [["Sr", "4e", 0.1852, 0.1097, 0.1905], ["Mg", "4e", 0.347, 0.5857, 0.3945], ["B", "4e", 0.183, 0.0904, 0.4325], ["B", "4e", 0.3558, 0.6334, 0.1172], ["O", "4e", 0.1281, 0.1817, 0.8845], ["O", "4e", 0.1514, 0.6226, 0.8699], ["O", "4e", 0.2849, 0.082, 0.5493], ["O", "4e", 0.3774, 0.6036, 0.2303], ["O", "4e", 0.3978, 0.6493, 0.5666]], "relaxed_in": "r²SCAN", "starting_structure": "a calculated one from the Materials Project"}, "ground_state": {"method": "r²SCAN", "program": "our DFT code", "energy_above_hull_meV_per_atom": 0, "magnetic_order": "none"}, "notes_on_the_results": {"notes": ["VASP then ran HSE06 on three of the defect's structures and on the perfect cell, with the atoms held. Those are the states that were stable in r²SCAN or might become so, and the hybrid hasn't tested any other charge. The valence-band top is the perfect cell's highest level, moved by r²SCAN's step from its k-point to the true top, and the gap of 6.6 eV is HSE06's by our DFT code.", "As the Fermi level rises through the gap, the defect's charge goes from +1 to −1. (+1/−1) lies 5.42 eV above the valence-band top and 1.20 eV below the conduction-band bottom. It takes more than one electron at once (negative U), and there the charge 0 lies 0.48 eV higher.", "Counting from the valence-band top, the study from r²SCAN's energies, in the same gap, has (+1/−1) at 5.42 eV.", "At a charge of +1, it has 9 O at 2.34 to 3.03 Å and 2 B at 2.82 to 2.95 Å, where Sr had 9 O at 2.54 to 2.97 Å and 2 B at 2.92 to 2.98 Å. At a charge of −1, it has 9 O at 2.29 to 2.86 Å and 3 B at 2.44 to 2.95 Å, where Sr had 9 O at 2.54 to 2.97 Å and 2 B at 2.92 to 2.98 Å.", "HSE06 often makes so wide a gap too narrow, by a few tenths of an eV or, in the widest, by over 2 eV, so levels may lie further from one edge or both than is given, and one just inside the true gap may be missed."]}, "run_times": {"this_property": ["Our DFT code, r²SCAN single point (36 atoms, 24 k-points): 11 s on 4 vCPUs (AMD EPYC).", "Our DFT code, HSE06 single point with band energies (36 atoms, 12 k-points, bands at 2 k-points): 89 s on 16 vCPUs (AMD EPYC).", "Our DFT code, r²SCAN single point with band energies (36 atoms, 60 k-points, bands at 4 k-points): 10 s on 16 vCPUs (AMD EPYC).", "Our DFT code, r²SCAN DFPT Γ-point phonons, permittivity and Born charges with their ground state (36 atoms, 24 k-points, further k-points of its own for the field's response): 1.8 min on 16 vCPUs (AMD EPYC).", "pydefect, finite-size charge corrections, 12 runs: 2 to 3 s each on 4 vCPUs (AMD EPYC), summing to 31 s.", "Its runs, timed or not, include those on the perfect crystal, and the semilocal search for the defect's structures."]}}